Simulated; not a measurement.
{"formula": "YBiSe3", "space_group": "R3m", "property": "Raman spectrum", "method": {"name": "harmonic modes at Γ, from force constants by displacements in r²SCAN+rVV10, and Born charges and Raman tensors by perturbation theory in r²SCAN, with Placzek's formula for a powder's areas at 532 nm and 300 K, off resonance", "program": "The DFT code, with our own scripts for the modes, their symmetries and their areas", "known_error": "In our tests on 40 insulators, half of 110 measured Raman lines were met within 1.4%, and nine in ten within 7%; the line of largest area was the one that is measured strongest in 8 of 10 crystals (whose spectra we took from memory), and no efficiency was set against a measured one."}, "notes": ["Strongest means of largest area. Widths aren't calculated, and a narrow line may stand taller.", "Only a few kinds of bond are examined in naming a mode's motion, so it may also stretch others.", "The vibrations are calculated without spin–orbit coupling, which can shift them with such heavy atoms.", "Stability away from Γ wasn't calculated.", "The remaining notes are on the crystal's structure and ground state.", "Without spin–orbit coupling, the gap in r²SCAN+rVV10 of a compound of Pb, Bi or Po can be far wider than the real one, as it is in PbTe and Bi₂Te₃.", "With spin–orbit coupling a gap in r²SCAN+rVV10 is usually too narrow, so it needn't be nearer the real one than the gap without."], "caution": "Some of these results are doubtful; see the notes after them.", "structure": {"cell": {"a": 4.126, "c": 29.045}, "sites": [["Y", "3a", 0, 0, 0], ["Bi", "3a", 0, 0, 0.201], ["Se", "3a", 0, 0, 0.3815], ["Se", "3a", 0, 0, 0.6048], ["Se", "3a", 0, 0, 0.8151]], "relaxed_in": "r²SCAN+rVV10", "starting_structure": "a calculated one, made by putting other elements into a structure from the Materials Project or the Crystallography Open Database and relaxing it with the learned potential PET-OMat"}, "values": {"lines_allowed_by_symmetry": 8, "strongest_line_cm-1": 82, "strongest_line_percent_of_area": 36, "strongest_line_efficiency_1e-9_per_cm_per_sr": 8100, "total_efficiency_1e-9_per_cm_per_sr": 23000, "lines": [{"frequency_cm-1": 44, "symmetry": "E", "area_percent_of_strongest": null, "kinetic_energy_and_motion": "Bi 43%, Se 34%, Y 23%"}, {"frequency_cm-1": 82, "symmetry": "A1", "area_percent_of_strongest": 100, "kinetic_energy_and_motion": "Se 52%, Bi 30%, Y 18%"}, {"frequency_cm-1": 105, "symmetry": "E", "area_percent_of_strongest": 49, "kinetic_energy_and_motion": "Se 80%; stretches Bi–Se and Y–Se"}, {"frequency_cm-1": 140, "symmetry": "E", "area_percent_of_strongest": 65, "kinetic_energy_and_motion": "Se 90%; stretches Bi–Se"}, {"frequency_cm-1": 161, "symmetry": "A1", "area_percent_of_strongest": 13, "kinetic_energy_and_motion": "Se 99%; stretches Bi–Se and Y–Se"}, {"frequency_cm-1": 177, "symmetry": "E", "area_percent_of_strongest": 6, "kinetic_energy_and_motion": "Se 51%, Y 48%; stretches Y–Se"}, {"frequency_cm-1": 186, "symmetry": "A1", "area_percent_of_strongest": 8, "kinetic_energy_and_motion": "Se 69%, Bi 29%; stretches Bi–Se"}, {"frequency_cm-1": 211, "symmetry": "A1", "area_percent_of_strongest": 40, "kinetic_energy_and_motion": "Y 62%, Se 36%; stretches Y–Se"}], "optical_modes_by_where_symmetry_allows_them": {"Raman and infrared": "4A1 + 4E"}, "mean_electronic_permittivity": 9.58}, "ground_state": {"method": "r²SCAN+rVV10", "program": "dft", "energy_above_hull_meV_per_atom": 36, "magnetic_order": "none"}, "notes_on_the_results": {"notes": ["Its lines under 50 cm⁻¹ aren't counted among the strongest, in the shares or in the efficiencies. They lie close to the laser's own line, and their areas go nearly as the inverse square of an unsure frequency. As calculated, and in percent of the strongest line above 50 cm⁻¹, the area is 17 at 44 cm⁻¹.", "The line at 140 cm⁻¹ is 65% as strong as the strongest, so the calculation's error could make them change places.", "In the vibration at 82 cm⁻¹, with the largest move of an atom taken as 0.1 Å, the first-order changes of length include +0.02 Å for Y–Se (2.76 to 2.98 Å long) and 0.00 to +0.06 Å for Bi–Se (2.83 to 3.14 Å long, and changing most at 3.14).", "For the three strongest lines above 50 cm⁻¹, the sites with at least 15% of the kinetic energy are: Se1 (34%), Bi (30%) and Y (18%) in the A1 line at 82 cm⁻¹; Se3 (66%) and Se2 (22%) in the E line at 140 cm⁻¹; Se2 (56%) in the E line at 105 cm⁻¹. An element's sites are numbered in the structure's order.", "With a least direct gap of only 1.35 eV in r²SCAN+rVV10, the Raman strengths are rough, and in our test a gap of 1.2 eV gave ZnO the wrong strongest line. They grow fast as a gap narrows, so any error in the gap shows in them, and a laser of 2.33 eV that is near the real gap, or above it, gives other strengths, by resonance.", "Polar modes are given at their transverse frequencies, with only the Raman area that is scattered within about 15 cm⁻¹ of those. Their longitudinal and oblique waves scatter at other frequencies, up to 228 cm⁻¹, and are left out of the lines, the total and the shares."]}, "run_times": {"this_property": ["r²SCAN+rVV10 finite-difference Γ-point phonons with their ground state (5 atoms, 200 k-points): 1.7 min on 4 vCPUs (Intel Xeon Platinum 8259CL).", "r²SCAN DFPT permittivity and Born charges with their ground state (5 atoms, 200 k-points, further k-points of its own for the field's response): 26 s on 4 vCPUs (AMD EPYC).", "r²SCAN DFPT Raman tensors and χ⁽²⁾ with their ground state (5 atoms, 6×6×6 k-mesh, 9×9×9 k-mesh for the density and further k-points of its own for the field's response): 7.6 min on 16 vCPUs (Intel Xeon).", "Together these used 2.2 vCPU-hours."]}}